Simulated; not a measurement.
{"property": "core-level binding energies and their shifts (XPS)", "surface": "bare Ir(111)", "species": "SiH2(NMe2)2 (bis(dimethylamino)silane), after a reaction on the surface. It is split into C4H12N2Si (bonded to the surface's Ir) and 2 × H (bonded to the surface's Ir). Within the adsorbate 2 Si–H bonds opened.", "structure_from": "r²SCAN+rVV10 in our DFT code relaxed it, after a search with a learned potential. That search was for the whole adsorbate and met this product on the way, so other products may lie lower, and the barrier to it wasn't calculated. In that functional it lies at -4.29 eV from the clean slab and the free adsorbate.", "series": ["Core levels of the products of the adsorption of the dimethylaminosilanes on bare Ir(111), changing the number of amino groups", "Core levels of the products of the adsorption of the disubstituted silanes, SiH2X2, on bare Ir(111), changing the group X", "Core levels of the products of the adsorption of SiH2(NMe2)2 on the close-packed faces of bare metals, changing the metal"], "slab": "The slab was cut from the bulk crystal, with 4 atomic layers. The lowest 2 are held at the bulk's places. Here its cell has 64 Ir, Si, 14 H, 4 C and 2 N in all, on 1.02 nm², which makes 0.98 of the added species per nm².", "definition": "A binding energy is the energy that takes one electron out of that atom's core shell, with the other electrons relaxed and the nuclei held, as in the main line of an X-ray photoelectron spectrum (XPS). It counts from the Fermi level. For a shift from a gas, the clean face's work function is added. A shift is this line less the other, so that a positive one is a higher binding energy. Its initial-state part is the change in the depth of the shell's Kohn–Sham level without a hole, and its final-state part is the rest, which is negative where the hole is better screened. Satellites, multiplets and vibrations are left out.", "method": "Plane-wave PAW DFT in VASP 6.6.1, in r²SCAN, RPBE and PBEsol, all on that one structure, with a cutoff of 450 eV, real-space projectors, Gaussian smearing of 0.15 eV, a shifted 3×3 mesh, and the Coulomb kernel cut off across the vacuum. The PAW files are Ir, Si_GW, H, C and N_GW. Each energy is the difference of two self-consistent total energies, with and without the hole (ΔSCF). The hole is spherical and has no spin, and the rest of the core is frozen. The runs have no spin. The electron goes to the Fermi level. Our own classical correction, for a charge and its mirror image with the calculated dipole, takes out the repulsion of the hole's periodic images. Charges are Bader's, from critic2, and count the hole's own. They're only a rough guide to a shift, since a hole makes its atom's basin swell, and the border between two atoms of one element moves easily. So a species' gain of Bader electrons overstates what the hole draws from the slab, most of all where its atom is bonded to the surface. A bond here is a distance within about 0.4 Å of the sum of two covalent radii. For H that is 0.3 Å, so a line's fragment may be named without an H that bridges to the surface.", "scale": "The calculation gives only differences, so each functional is made to match one measured line of each element, which no shift depends on: Si 2p3/2 at 107.1 eV in SiH4 gas (our estimate from the 107.3 eV that Ozaki et al., 2016 give for Si 2p, which we take for the doublet's centre); N 1s at 405.52 eV in NH3 gas (as given by Jana and Herbert, 2023); C 1s at 290.84 eV in CH4 gas (as given by Wang and Chong, 2025); Ir 4f7/2 at 60.8 eV from the Fermi level in iridium (as given by the X-Ray Data Booklet).", "known_errors": "Our lab check was on faces of metals, clean and with atoms or small molecules. r²SCAN missed 19 measured shifts of the substrate's own top atoms by 0.07 eV on average, or 20% of their mean size (RPBE by 0.06 eV and PBEsol by 0.06 eV), and by 0.1 at most, and had the right sign in 15 of the 15 of 0.2 eV or more. It missed 34 binding energies by 0.20 eV on average, or 0.05% (RPBE by 0.26 eV and PBEsol by 0.27 eV), and by 0.7 at most. In a change of those from one species or surface to another it missed by 0.29 eV, or 23% of the changes' mean size. That met our own marks. It had no case like this one, with such a species on this sort of substrate, so these values' errors may be larger. On the molecules by which we chose the PAW files, r²SCAN's shifts differed on average from those of all-electron PySCF, whose whole core relaxes, by 0.18 eV for Si (7%; 6 molecules; 0.11 eV in the final-state part alone), 0.04 eV for N (1%; 8 molecules; 0.02 eV in the final-state part alone) and 0.05 eV for C (1%; 10 molecules; 0.03 eV in the final-state part alone). No all-electron calculation has tested the frozen core of Ir. In tests on Al, Cu or Ru, a line moved by 0.02 eV on average and 0.07 at most with the holes twice as far apart, at the same coverage (6 holes, in PBEsol); by 0.01 eV on average and 0.02 at most with a finer k-mesh (6 holes, in PBEsol); by 0.04 eV on average and 0.14 at most with a cutoff of 600 eV and exact projectors (6 holes, in r²SCAN). At the top of a tall species the holes' distance moved one by 0.11 eV. No thicker slab of a metal was tested. No shift of a surface species from a free molecule was checked against measurements, and such a one also has the error of the face's vacuum level. The lines are for this coverage, and include the field of the species in the other cells. In three PBEsol tests outside metals, a quarter of the coverage moved a line by 0.14 to 0.37 eV, or 14 to 27% of the species' change to the vacuum level. A line also depends on its structure: bonds 0.02 Å shorter moved one molecule's Hf 4f by 0.22 eV.", "substrate": {"about": "Its own lines are of a hole in a supercell of 64 atoms of the bulk crystal, at the slab's calculated lattice. The scales' crystals have lattices of their own, so even a pure metal's line can differ a little from the one that sets its scale.", "binding_energy_eV": {"Ir 4f7/2": {"r²SCAN": 60.81, "RPBE": 60.81, "PBEsol": 60.81}}, "clean_face's_work_function_eV": {"r²SCAN": 5.56, "RPBE": 5.35, "PBEsol": 5.64}, "work_function_with_the_species_in_r²SCAN_eV": 4.1}, "lines": [{"line": "Si 2p3/2", "atom": "Si1", "which_is": "Si in C4H12N2Si, bonded to 2 N, and to 2 Ir of the surface", "atoms_like_it_with_itself": 1, "bond_lengths_ang": {"N": [1.72, 1.82], "surface Ir": [2.3, 2.31]}, "height_over_the_clean_face's_outermost_heavy_atom_ang": 1.9, "binding_energy_eV": {"r²SCAN": 99.94, "RPBE": 99.97, "PBEsol": 100.0}, "shifts": [{"from": "free SiH2(NMe2)2's Si bonded to 2 H and 2 N", "eV": {"r²SCAN": -0.84, "RPBE": -0.93, "PBEsol": -0.63}, "initial-state_part_in_r²SCAN_eV": 2.21, "final-state_part_in_r²SCAN_eV": -3.05}], "in_r²SCAN": {"bader_charge_without_and_with_the_hole_e": [2.44, 1.45], "species'_gain_of_bader_electrons_with_the_hole": 1.71, "correction_for_the_hole's_images_already_included_eV": -0.01}}, {"line": "N 1s", "atom": "N2", "which_is": "N in C4H12N2Si, bonded to 2 C and Si, and to Ir of the surface", "atoms_like_it_with_itself": 1, "bond_lengths_ang": {"C": [1.47, 1.48], "Si": [1.82], "surface Ir": [2.21]}, "height_over_the_clean_face's_outermost_heavy_atom_ang": 2.3, "binding_energy_eV": {"r²SCAN": 398.89, "RPBE": 398.95, "PBEsol": 399.08}, "shifts": [{"from": "free SiH2(NMe2)2's N bonded to 2 C and Si", "eV": {"r²SCAN": 0.46, "RPBE": 0.36, "PBEsol": 0.57}, "initial-state_part_in_r²SCAN_eV": 3.3, "final-state_part_in_r²SCAN_eV": -2.84}], "in_r²SCAN": {"bader_charge_without_and_with_the_hole_e": [-1.39, -1.28], "species'_gain_of_bader_electrons_with_the_hole": 0.71, "correction_for_the_hole's_images_already_included_eV": -0.03}}, {"line": "C 1s", "atom": "C3", "which_is": "C in C4H12N2Si, bonded to 3 H and N", "atoms_like_it_with_itself": 4, "bond_lengths_ang": {"H": [1.09, 1.1, 1.1], "N": [1.46]}, "height_over_the_clean_face's_outermost_heavy_atom_ang": 4.1, "doubt": "With a hole in every cell the work function is under 2 eV, so the species probably draws too many electrons. In one such test, putting the holes twice as far apart cut those by 30%, and the line by 0.11 eV. The hole draws much of an electron from the slab, although it lies over 4 Å above the surface. That state may be weak in a spectrum, whose main line would then lie higher.", "binding_energy_eV": {"r²SCAN": 285.7, "RPBE": 285.73, "PBEsol": 285.64}, "shifts": [{"from": "free SiH2(NMe2)2's C bonded to 3 H and N", "eV": {"r²SCAN": 0.01, "RPBE": -0.09, "PBEsol": 0.05}, "initial-state_part_in_r²SCAN_eV": 1.62, "final-state_part_in_r²SCAN_eV": -1.61}], "in_r²SCAN": {"bader_charge_without_and_with_the_hole_e": [0.36, -0.78], "species'_gain_of_bader_electrons_with_the_hole": 0.56, "range_of_the_like_atoms'_initial-state_shifts_from_this_one_eV": [-0.24, 0.24], "correction_for_the_hole's_images_already_included_eV": -0.2}}, {"line": "N 1s", "atom": "N4", "which_is": "N in C4H12N2Si, bonded to 2 C and Si", "atoms_like_it_with_itself": 1, "bond_lengths_ang": {"C": [1.46, 1.46], "Si": [1.72]}, "height_over_the_clean_face's_outermost_heavy_atom_ang": 3.4, "binding_energy_eV": {"r²SCAN": 398.17, "RPBE": 398.22, "PBEsol": 398.31}, "shifts": [{"from": "free SiH2(NMe2)2's N bonded to 2 C and Si", "eV": {"r²SCAN": -0.26, "RPBE": -0.36, "PBEsol": -0.2}, "initial-state_part_in_r²SCAN_eV": 1.81, "final-state_part_in_r²SCAN_eV": -2.07}], "in_r²SCAN": {"bader_charge_without_and_with_the_hole_e": [-1.55, -1.33], "species'_gain_of_bader_electrons_with_the_hole": 0.7, "correction_for_the_hole's_images_already_included_eV": -0.11}}, {"line": "Ir 4f7/2", "atom": "Ir5", "which_is": "surface Ir bonded to H and 9 Ir, and to Si of the species", "atoms_like_it_with_itself": 2, "bond_lengths_ang": {"H": [1.79], "Ir": "2.72 to 2.79", "species Si": [2.31]}, "height_over_the_clean_face's_outermost_heavy_atom_ang": 0.1, "binding_energy_eV": {"r²SCAN": 60.51, "RPBE": 60.5, "PBEsol": 60.49}, "shifts": [{"from": "the substrate's own line", "eV": {"r²SCAN": -0.3, "RPBE": -0.3, "PBEsol": -0.32}, "initial-state_part_in_r²SCAN_eV": -0.5, "final-state_part_in_r²SCAN_eV": 0.2}], "in_r²SCAN": {"bader_charge_without_and_with_the_hole_e": [-0.5, -0.59], "range_of_the_like_atoms'_initial-state_shifts_from_this_one_eV": [0.0, 0.07], "correction_for_the_hole's_images_already_included_eV": 0.0}}, {"line": "Ir 4f7/2", "atom": "Ir6", "which_is": "surface Ir bonded to H and 9 Ir", "atoms_like_it_with_itself": 3, "bond_lengths_ang": {"H": [1.88], "Ir": "2.64 to 2.76"}, "height_over_the_clean_face's_outermost_heavy_atom_ang": 0.0, "binding_energy_eV": {"r²SCAN": 60.36, "RPBE": 60.37, "PBEsol": 60.37}, "shifts": [{"from": "the substrate's own line", "eV": {"r²SCAN": -0.45, "RPBE": -0.44, "PBEsol": -0.44}, "initial-state_part_in_r²SCAN_eV": -0.47, "final-state_part_in_r²SCAN_eV": 0.02}], "in_r²SCAN": {"bader_charge_without_and_with_the_hole_e": [-0.06, -0.21], "correction_for_the_hole's_images_already_included_eV": 0.0}}, {"line": "Ir 4f7/2", "atom": "Ir7", "which_is": "surface Ir bonded to 9 Ir, and to N of the species", "atoms_like_it_with_itself": 1, "bond_lengths_ang": {"Ir": "2.68 to 2.79", "species N": [2.21]}, "height_over_the_clean_face's_outermost_heavy_atom_ang": 0.1, "binding_energy_eV": {"r²SCAN": 60.69, "RPBE": 60.68, "PBEsol": 60.68}, "shifts": [{"from": "the substrate's own line", "eV": {"r²SCAN": -0.12, "RPBE": -0.13, "PBEsol": -0.12}, "initial-state_part_in_r²SCAN_eV": -0.21, "final-state_part_in_r²SCAN_eV": 0.09}], "in_r²SCAN": {"bader_charge_without_and_with_the_hole_e": [0.1, -0.06], "correction_for_the_hole's_images_already_included_eV": 0.0}}], "agreement_of_the_functionals": {"shifts_whose_sign_they_agree_on": 6, "shifts_whose_sign_they_disagree_on": 0, "other_shifts_within_0.1_eV_of_zero_in_one_or_more": 1, "their_mean_span": "0.12 eV, or 35% of the shifts' mean size"}, "clean_face's_top_atoms'_binding_energies_in_r²SCAN_eV": ["Ir bonded to 9 Ir, 0.0 Å deep: 60.34", "Ir bonded to 12 Ir, 2.2 Å deep: 60.96"], "structure": {"about": "In Å, with z along the outward normal. The atoms with lines are numbered, and the rest of the species and the slab's nearest atoms follow.", "cell_ang": [[10.844, 0.0, 0.0], [-5.422, 9.391, 0.0], [0.0, 0.0, 22.0]], "atoms": ["Si1 0.00 0.00 0.00", "N2 -1.55 -0.90 0.36", "C3 1.50 -0.64 2.19", "N4 0.77 0.41 1.48", "Ir5 0.99 -1.02 -1.83", "Ir6 -1.76 3.73 -1.91", "Ir7 -1.78 -1.02 -1.84", "C -2.58 -0.10 1.05", "C -1.45 -2.21 1.03", "H -2.66 0.89 0.60", "H -3.55 -0.61 0.96", "H -2.31 0.00 2.11", "H -2.38 -2.76 0.89", "H -0.64 -2.80 0.59", "H -1.26 -2.06 2.10", "C 1.40 1.71 1.65", "H 2.44 1.72 1.27", "H 0.84 2.48 1.12", "H 1.42 1.97 2.71", "H 1.06 -1.62 1.99", "H 1.46 -0.46 3.27", "H 2.55 -0.68 1.88", "H 2.29 -1.77 -0.85", "H -1.01 2.53 -0.67", "Ir -0.40 1.40 -1.78", "Ir -0.39 -3.38 -1.95", "Ir -3.09 6.01 -1.92", "Ir -3.15 1.37 -1.95", "Ir -3.09 4.49 -4.10", "Ir -3.11 -3.35 -1.95", "Ir -4.47 -1.00 -1.95", "Ir -0.39 4.47 -4.11", "Ir -0.37 6.05 -1.94", "Ir -4.47 3.70 -1.94", "Ir -1.74 2.13 -4.11", "Ir -1.74 -2.54 -4.09", "Ir -3.07 -0.22 -4.09", "Ir 3.72 -0.98 -1.92", "Ir 0.97 -2.55 -4.11", "Ir -0.38 -0.21 -4.07", "Ir 2.32 -0.22 -4.11", "Ir 1.00 3.72 -1.95", "Ir 2.35 1.38 -1.94"]}, "run_times": ["the ground state of a slab in VASP, in PBEsol and then RPBE and then r²SCAN (85 atoms): 2,541 s on 16 vCPUs (Intel Xeon).", "a core hole of a slab in VASP, in PBEsol and then RPBE and then r²SCAN, 7 runs (85 atoms): 1,806 to 2,885 s each on 16 vCPUs (AMD EPYC, Intel Xeon)."]}